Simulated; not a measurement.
{"what": "The passage of one Sr atom through monolayer 1H-MoS₂ with two neighbouring empty S columns.", "series": ["Metals through monolayer 1H-MoS₂ with two neighbouring empty S columns (the metal changes)", "Sr through openings in monolayer 1H-MoS₂ (the opening changes)"], "method": "Plane-wave PAW DFT in our DFT code, with a smooth cutoff about 450 eV, Gaussian smearing of 0.01 eV, a dipole correction and a search for lower electronic states at each minimum and top. Structures, and every value that names no other method, are from r²SCAN+rVV10 on Γ alone, at its own lattice constant. The values of HSE06+rVV10, rev-vdW-DF2, RPBE are single points at those structures, and not their own minima or saddles. HSE06's rVV10 has our DFT code's own fitted damping. RPBE has no dispersion. VASP 6.6.1 repeated r²SCAN+rVV10's single points with its own PAW datasets, at 600 eV. Each value under energies includes the change that r²SCAN+rVV10 gave on a Γ-centred 3×3 k-mesh. The periodic cell is neutral, with one guest, and the sheet free-standing, with no substrate, metal film or field. Energies are static, with no zero-point or thermal terms, and with collinear spin and no spin–orbit coupling.", "search": "The learned potential PET-MAD-S 1.6 proposed the structures: it dropped the atom on up to ten spots of each face (or of one, where they're alike) and put it at 16 random places in the sheet, all within 3.0 Å of the defect's middle, and relaxed 13 ways through, of which 3 had their minima relaxed in DFT. The minima and tops given here were then relaxed in r²SCAN+rVV10, with every atom free and the cell fixed, the tops by a climbing elastic band. The atom was also dropped into the widest channel in r²SCAN+rVV10 itself. The path is the lowest over all those hops, which may be joined through copies by symmetry. Hops that looked far lower than the highest weren't climbed. No path was tried on which the atom stays behind in place of one of the sheet's, so a lower route may exist. The landings and the path were chosen on the coarser k-mesh. In choosing the deepest minimum, one more within 0.15 eV of the lowest was also compared on the finer one.", "lab_check": "The barriers are unchecked, as we found no measured one for a metal's passage through a known opening. Against related measurements, mostly on supported sheets or bulk crystals, r²SCAN+rVV10 missed two of our marks. Taking a top under the free atom's energy plus 0.3 eV as passable, it gave 4 of 5 reported outcomes (3 of them inferred with DFT's help), but not the only one that was blocked, Au at bilayer silica. For K on graphene it gave a binding 46% (0.46 eV) stronger, and a height just over 7% lower, than those on graphite, against marks of 25% and 7%. It met our marks on 6 bond lengths in graphene's holes (1.2% off on average; 4 are EXAFS fits of N-doped carbon powders) and on adatoms' sites and magnetism (5 of 6 right, but not Co's site).", "known_errors": "The search can miss a lower path or minimum. A second one, with other random starts and twice the effort, moved 5 of 58 random cases' barriers by over 0.1 eV: one down by 0.4 eV (53%), and four up by 8 to 14%. Another learned potential led DFT to a barrier over 0.1 eV lower in 2 of 27 (by 4 to 5%), and to such a deeper minimum in 1 of 28 (by 7% of its binding). Cells about twice as large moved 10 barriers by 0.05 eV on average (1.5% of their mean, but 45% of the smallest), and their binding energies by up to 7%, though the cases that depend most on the k-mesh weren't among them. In 4 cases VASP, on the same structures, differed by up to 0.02 eV in the barrier (at most 8%) and up to 0.13 eV in the binding energy (29% of that one).", "definitions": "A minimum counts if the guest has pulled none of the sheet's atoms from its place and lies within 3.8 Å of the defect's axis, or else only where no other was found. A landing is the lowest such one that an atom dropped from that side relaxed into, which can lie within the sheet, or at which the proposed paths stopped at over 2.1 Å from the middle on that side, if the way from there has the same top. A barrier is the path's top over that landing, so it leaves out the energy to get away again afterwards. The binding energy is the free atom's and the empty sheet's, less that of the deepest minimum that counts, which needn't lie on the path. A height is over the sheet's middle plane, as that lies about the atom. The solid metal is fcc Sr.", "empty_sheet": {"cell": "Mo27S50", "unstrained_lattice_constant_A": 3.172, "faces_are_alike": true, "widest_straight_channel_radius_to_the_nuclei_A": 1.66, "cell_moment_muB": {"r²SCAN+rVV10": 0.0, "HSE06+rVV10": 0.0, "rev-vdW-DF2": 0.0, "RPBE": 0.0, "r²SCAN+rVV10 in VASP": 0.0}, "highest_filled_and_lowest_empty_level_from_the_upper_vacuum_eV": {"r²SCAN+rVV10": [-6.01, -5.29], "HSE06+rVV10": [-6.29, -5.13]}, "about": "This is the lowest form that was found from starts near the plain cut. One whose atoms have hopped to other sites could be lower.", "largest_move_as_the_opening_relaxed_A": 0.32}, "free_atom_moment_muB": {"r²SCAN+rVV10": 0.0, "HSE06+rVV10": 0.0, "rev-vdW-DF2": 0.0, "RPBE": 0.0, "r²SCAN+rVV10 in VASP": 0.0}, "outcome": "In r²SCAN+rVV10 the cell's moment is 0 μB at the upper landing and 2 at the top, so the barrier assumes that the spin changes freely on the way.", "energies": {"barrier_from_above_eV": {"r²SCAN+rVV10": 4.69, "HSE06+rVV10": 4.22, "rev-vdW-DF2": 4.8, "RPBE": 5.1, "r²SCAN+rVV10 in VASP": 4.74}, "binding_energy_eV": {"r²SCAN+rVV10": 4.63, "HSE06+rVV10": 4.6, "rev-vdW-DF2": 3.89, "RPBE": 3.33, "r²SCAN+rVV10 in VASP": 4.62}, "top_over_the_free_atom_eV": {"r²SCAN+rVV10": 0.1, "HSE06+rVV10": -0.37, "rev-vdW-DF2": 0.84, "RPBE": 1.72, "r²SCAN+rVV10 in VASP": 0.16}, "top_over_the_deepest_minimum_eV": {"r²SCAN+rVV10": 4.73, "HSE06+rVV10": 4.23, "rev-vdW-DF2": 4.74, "RPBE": 5.06, "r²SCAN+rVV10 in VASP": 4.78}, "deepest_minimum_over_the_solid_metal_eV": {"r²SCAN+rVV10": -2.65}, "top_over_the_solid_metal_eV": {"r²SCAN+rVV10": 2.08}, "deepest_minimum_over_an_adatom_on_the_perfect_sheet_eV": {"r²SCAN+rVV10": -2.87, "HSE06+rVV10": -3.02, "rev-vdW-DF2": -2.59, "RPBE": -2.64}, "top_over_an_adatom_on_the_perfect_sheet_eV": {"r²SCAN+rVV10": 1.86, "HSE06+rVV10": 1.2, "rev-vdW-DF2": 2.15, "RPBE": 2.42}}, "agreement": {"barrier_from_above": "The 4 functionals span 0.88 eV (19% of r²SCAN+rVV10's value), and agree on the sign.", "binding_energy": "The 4 functionals span 1.30 eV (28% of r²SCAN+rVV10's value), and agree on the sign.", "top_over_the_free_atom": "The 4 functionals span 2.09 eV (2090% of r²SCAN+rVV10's value), and differ in sign."}, "rates": {"about": "log₁₀ of the passages a second of an atom at the upper landing, by Arrhenius's law with an assumed, and not calculated, attempt frequency of 10¹³ per second. It leaves out getting away on the far side, and the atom's leaving by easier ways.", "at_100_C": {"r²SCAN+rVV10": -50.3, "HSE06+rVV10": -44.0, "rev-vdW-DF2": -51.8, "RPBE": -55.9, "spread_in_decades": 11.9}, "at_400_C": {"r²SCAN+rVV10": -22.1, "HSE06+rVV10": -18.6, "rev-vdW-DF2": -22.9, "RPBE": -25.2, "spread_in_decades": 6.6}}, "landing_from_above": {"height_A": 2.81, "nearest_neighbours_A": {"S": [3.1, 3.13, 3.14], "Mo": [3.25, 3.28, 3.55]}, "guest_hirshfeld_moment_muB": 0.0, "guest_bader_charge_e": 1.54, "largest_move_of_a_sheet_atom_A": 0.34, "cell_moment_muB": {"r²SCAN+rVV10": 0.0, "HSE06+rVV10": 0.0, "rev-vdW-DF2": 0.0, "RPBE": 0.0, "r²SCAN+rVV10 in VASP": 0.0}, "highest_filled_and_lowest_empty_level_from_the_upper_vacuum_eV": {"r²SCAN+rVV10": [-4.76, -4.15], "HSE06+rVV10": [-5.08, -4.01]}}, "deepest_minimum": {"height_A": 2.92, "nearest_neighbours_A": {"S": [2.83, 2.96, 3.09, 3.16], "Mo": [3.27, 3.41, 3.57]}, "guest_hirshfeld_moment_muB": 0.0, "guest_bader_charge_e": 1.55, "sheet_bonds_opened": ["Mo–S from 2.53 to 3.55 Å"], "sheet_bonds_made": ["Mo–S from 3.59 to 2.48 Å"], "largest_move_of_a_sheet_atom_A": 1.12, "cell_moment_muB": {"r²SCAN+rVV10": 0.0, "HSE06+rVV10": 0.0, "rev-vdW-DF2": 0.0, "RPBE": 0.0, "r²SCAN+rVV10 in VASP": 0.0}, "highest_filled_and_lowest_empty_level_from_the_upper_vacuum_eV": {"r²SCAN+rVV10": [-4.73, -4.06], "HSE06+rVV10": [-5.03, -3.96]}}, "top_of_the_path": {"height_A": -0.0, "nearest_neighbours_A": {"Mo": [2.42, 2.71, 2.8, 3.32, 3.61], "S": [2.94, 2.94, 3.16, 3.16]}, "guest_hirshfeld_moment_muB": 0.1, "guest_bader_charge_e": 1.23, "sheet_bonds_opened": ["Mo–S from 2.53 to 5.11 Å", "Mo–S from 2.53 to 5.11 Å"], "sheet_bonds_made": ["Mo–S from 3.59 to 2.39 Å", "Mo–S from 3.59 to 2.39 Å"], "largest_move_of_a_sheet_atom_A": 1.82, "cell_moment_muB": {"r²SCAN+rVV10": 2.0, "HSE06+rVV10": 2.0, "rev-vdW-DF2": 2.0, "RPBE": 2.0, "r²SCAN+rVV10 in VASP": 2.0}, "highest_filled_and_lowest_empty_level_from_the_upper_vacuum_eV": {"r²SCAN+rVV10": [-5.59, -5.23], "HSE06+rVV10": [-5.97, -5.1]}, "energy_of_bending_the_sheet_alone_eV": 3.08}, "lower_minimum_with_an_atom_of_the_sheet_out_of_its_place": {"under_the_deepest_that_counts_eV": 0.36, "height_A": -2.77, "from_the_axis_A": 2.77, "nearest_neighbours_A": {"S": [3.08, 3.17, 3.19], "Mo": [3.27, 3.34, 3.49]}, "sheet_bonds_opened": ["Mo–S from 2.38 to 3.71 Å", "Mo–S from 2.53 to 4.84 Å"], "sheet_bonds_made": ["Mo–S from 3.59 to 2.37 Å", "Mo–S from 4.73 to 2.47 Å"]}, "path": {"about": "From above to below, in r²SCAN+rVV10, without the finer mesh. Energies count from the landing from above, and the images' include the smearing's entropy.", "steps": [{"minimum_eV": 0.0, "height_A": 2.81, "nearest_neighbours_A": {"S": [3.1, 3.13, 3.14], "Mo": [3.25, 3.28, 3.55]}}, {"hop": "not climbed, as it looked far lower than the highest"}, {"minimum_eV": -0.03, "height_A": 2.92, "nearest_neighbours_A": {"S": [2.83, 2.96, 3.09, 3.16], "Mo": [3.27, 3.41, 3.57]}}, {"hop": "not climbed, as it looked far lower than the highest"}, {"minimum_eV": 0.34, "height_A": 2.74, "nearest_neighbours_A": {"S": [2.78, 2.95, 2.97], "Mo": [3.21]}}, {"hop": "climbed", "top_eV": 4.63, "images_height_A": [2.74, 2.34, 1.5, 0.77, -0.0, -0.85, -1.64, -2.4, -2.74], "images_eV": [0.34, 0.68, 2.39, 4.01, 4.63, 3.88, 2.03, 0.61, 0.34], "images_cell_moment_muB": [2.0, 2.0, 2.0, 2.0, 2.0, 2.0, 2.0, 2.0, 2.0]}, {"minimum_eV": 0.34, "height_A": -2.74, "nearest_neighbours_A": {"S": [2.78, 2.95, 2.97], "Mo": [3.21]}}, {"hop": "not climbed, as it looked far lower than the highest"}, {"minimum_eV": -0.03, "height_A": -2.92, "nearest_neighbours_A": {"S": [2.83, 2.96, 3.09, 3.16], "Mo": [3.27, 3.41, 3.57]}}, {"hop": "not climbed, as it looked far lower than the highest"}, {"minimum_eV": 0.0, "height_A": -2.81, "nearest_neighbours_A": {"S": [3.1, 3.13, 3.14], "Mo": [3.25, 3.28, 3.55]}}], "crosses_this_far_from_the_axis_A": 3.1, "higher_paths_tops_eV": [4.88, 5.27]}, "structures": {"about": "Cartesian positions in Å, from r²SCAN+rVV10, of the guest and of 24 of the sheet's atoms about its way.", "cell": [[14.276, 8.242, 0.0], [-14.276, 8.242, 0.0], [0.0, 0.0, 17.0]], "empty": ["Mo 3.91 -3.18 0.00", "Mo 2.15 -0.56 0.00", "S 3.81 -1.35 1.55", "S 3.81 -1.35 -1.55", "Mo 5.48 -0.45 0.00", "Mo -0.66 -0.38 0.00", "Mo -2.22 2.19 0.00", "S -2.34 4.01 1.55", "S -2.34 4.01 -1.55", "Mo 0.59 2.14 0.00", "S 2.14 1.23 1.56", "S 2.14 1.23 -1.56", "Mo -0.80 4.97 0.00", "S 0.73 3.98 1.55", "S 0.73 3.98 -1.55", "Mo 3.86 2.23 0.00", "S 5.49 1.37 1.55", "S 5.49 1.37 -1.55", "Mo 2.35 4.97 0.00", "S 3.93 4.07 1.54", "S 3.93 4.07 -1.55", "Mo 0.79 -3.02 0.00", "S -2.11 -1.22 1.58", "S -2.11 -1.22 -1.58"], "landing_from_above": ["Sr -0.85 1.36 2.76", "Mo 3.90 -3.18 0.01", "Mo 2.12 -0.51 0.01", "S 3.80 -1.36 1.56", "S 3.80 -1.34 -1.51", "Mo 5.47 -0.45 0.03", "Mo -0.51 -0.64 -0.16", "Mo -2.16 2.27 -0.11", "S -2.31 4.03 1.51", "S -2.34 4.09 -1.60", "Mo 0.54 2.25 -0.05", "S 2.06 1.26 1.60", "S 2.12 1.24 -1.56", "Mo -0.79 5.04 -0.03", "S 0.70 4.02 1.55", "S 0.75 4.05 -1.58", "Mo 3.84 2.24 0.04", "S 5.46 1.37 1.58", "S 5.46 1.37 -1.51", "Mo 2.35 4.99 0.02", "S 3.92 4.08 1.57", "S 3.93 4.06 -1.51", "Mo 0.73 -3.06 -0.03", "S -2.02 -1.23 1.53", "S -2.15 -1.34 -1.64"], "deepest_minimum": ["Sr -1.22 1.59 2.92", "Mo 3.96 -3.24 -0.01", "Mo 2.20 -0.81 0.03", "S 3.86 -1.42 1.59", "S 3.84 -1.42 -1.58", "Mo 5.46 -0.45 -0.02", "Mo -0.34 -0.25 0.00", "Mo -2.25 2.36 -0.09", "S -2.37 4.11 1.53", "S -2.37 4.16 -1.61", "Mo 0.38 2.29 -0.01", "S 1.18 0.68 1.71", "S 2.00 1.13 -1.39", "Mo -0.81 5.06 -0.01", "S 0.68 4.01 1.59", "S 0.70 4.04 -1.59", "Mo 3.84 2.22 -0.06", "S 5.43 1.37 1.51", "S 5.47 1.38 -1.57", "Mo 2.34 4.95 0.00", "S 3.91 4.01 1.52", "S 3.93 4.05 -1.56", "Mo 0.90 -3.11 -0.02", "S -1.98 -1.14 1.54", "S -2.02 -1.18 -1.48"], "top_of_the_path": ["Sr 2.57 1.70 0.00", "Mo 3.94 -3.12 0.00", "Mo 1.85 -1.01 0.00", "S 3.74 -1.21 1.53", "S 3.74 -1.21 -1.53", "Mo 5.55 -0.35 0.00", "Mo -0.73 -0.81 0.00", "Mo -2.36 2.44 0.00", "S -2.34 4.17 1.60", "S -2.34 4.17 -1.60", "Mo -0.10 2.08 0.00", "S 0.55 0.36 1.65", "S 0.55 0.36 -1.65", "Mo -0.75 5.00 0.00", "S 0.81 3.85 1.50", "S 0.81 3.85 -1.50", "Mo 4.76 2.74 0.00", "S 5.79 1.37 1.65", "S 5.79 1.37 -1.65", "Mo 2.47 5.02 0.00", "S 4.08 4.34 1.64", "S 4.08 4.34 -1.64", "Mo 0.86 -3.22 0.00", "S -2.35 -1.40 1.61", "S -2.35 -1.40 -1.61"]}, "run_times": ["relaxation with r²SCAN+rVV10 in our DFT code (3 atoms): 6 s on 8 vCPUs (AMD EPYC).", "starting structures, relaxed by the learned potential PET-MAD-S 1.6 (77 atoms): 58 s on 4 vCPUs (AMD EPYC).", "r²SCAN+rVV10 relaxations in our DFT code, with searches for lower electronic states, 36 runs (77 to 78 atoms): 103 to 1,103 s each on 16 vCPUs (AMD EPYC, AMD EPYC 9755, Intel Xeon).", "a search for resting places and paths, by the learned potential PET-MAD-S 1.6 (78 atoms): 3,052 s on 8 vCPUs (AMD EPYC).", "r²SCAN+rVV10 climbing elastic band in our DFT code, with a search for lower electronic states at its top, 7 runs (78 atoms): 1,171 to 4,939 s each on 16 vCPUs (AMD EPYC, Intel Xeon).", "single points in our DFT code, with searches for lower electronic states, by r²SCAN+rVV10, rev-vdW-DF2, RPBE, 6 runs (1 to 78 atoms): 79 to 2,082 s each on 16 vCPUs (AMD EPYC, Intel Xeon, Intel Xeon 6975P-C).", "HSE06+rVV10 single point in our DFT code, started from r²SCAN+rVV10's, with searches for lower electronic states, 3 runs (78 atoms): 53 to 80 s each on one H100.", "single points in our DFT code, with searches for lower electronic states, by r²SCAN+rVV10 (77 atoms): 192 s on 16 vCPUs (AMD EPYC).", "HSE06+rVV10 single point in our DFT code, started from r²SCAN+rVV10's, with searches for lower electronic states, 2 runs (1 to 77 atoms): 13 to 68 s each on one H200.", "r²SCAN+rVV10 relaxation of the solid metal in our DFT code (1 atoms): 110 s on 8 vCPUs (AMD EPYC)."]}